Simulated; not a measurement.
{"formula": "Cs3BaCa2I9", "space_group": "P-3m1", "property": "relaxed structure and formation energy", "method": {"name": "r²SCAN+rVV10", "program": "our DFT code"}, "notes": ["A learned potential took the relaxation's first steps, and DFT finished it. No distortion of lower symmetry was looked for, except any that an order of spins or orbitals brings, so the crystal may be unstable against one.", "The values with spin–orbit coupling rest on a further run, with no atom moved. All the others leave it out. In our tests on six compounds, our DFT code and VASP differed by 0.01 eV per atom on average in the coupling's effect on the formation energy.", "The hull is built from a list of measured and predicted phases of these elements, in the same method. Most of those were relaxed by a learned potential and then loosely by DFT, which in a few left the potential's cell as it was.", "A label such as Cs1 counts that element's sites, in the structure's order.", "The formation energy is relative to bcc Cs, bcc Ba, fcc Ca and solid I₂.", "Our list of phases has no other structure of this formula, so none was compared.", "The gap of a halide in r²SCAN+rVV10 is typically 25 to 35% too narrow, by our tests.", "With spin–orbit coupling a gap in r²SCAN+rVV10 is usually too narrow, so it needn't be nearer the real one than the gap without."], "values": {"formation_energy_eV_per_atom": -1.835, "energy_above_hull_meV_per_atom": 68, "cohesive_energy_eV_per_atom": 3.31, "band_gap_eV": 4.13, "gap_is_direct": false, "least_direct_gap_eV": 4.24, "density_g_per_cm3": 3.9, "volume_Å3_per_atom": 49.85, "magnetic_order": "none", "formation_energy_with_spin_orbit_eV_per_atom": -1.819, "band_gap_with_spin_orbit_eV": 3.91, "least_direct_gap_with_spin_orbit_eV": 4.02, "dimensions_of_bonding": 3, "is_polar": false, "nearest_neighbours_Å": {"Ca–I": 3.04, "Ba–I": 3.32, "Cs–I": 4.16}, "neighbours": {"Cs1": "12 I (6 at 4.35 and 6 at 4.39 Å) [CsI₁₂ cuboctahedron]", "Cs2": "9 I (3 at 4.16 and 6 at 4.39 Å) [3 more I at 5.05 Å]", "Ba": "6 I at 3.32 Å [BaI₆ octahedron, angles 85 to 95°]", "Ca": "6 I (3 at 3.04 and 3 at 3.09 Å) [CaI₆ octahedron]", "I1": "2 Ca at 3.09 Å (180° apart) and 4 Cs (2 at 4.16 and 2 at 4.39 Å)", "I2": "1 Ca at 3.04 Å, 1 Ba at 3.32 Å and 3 Cs (1 at 4.35 and 2 at 4.39 Å)"}, "lowest_mixture_of_other_formulas": [{"formula": "CsCaI3", "space_group": "Pnma", "share_of_atoms": 0.667, "formation_energy_eV_per_atom": -1.859, "structure_is_from": "the Materials Project"}, {"formula": "CsBa2I5", "space_group": "P2_1/c", "share_of_atoms": 0.267, "formation_energy_eV_per_atom": -2.039, "structure_is_by_analogy": true}, {"formula": "CsI", "space_group": "Pm-3m", "share_of_atoms": 0.067, "formation_energy_eV_per_atom": -1.802, "structure_is_from": "the Materials Project"}], "energy_above_that_mixture_meV_per_atom": 68}, "structure": {"cell": {"a": 8.779, "c": 11.202}, "sites": [["Cs", "1a", 0, 0, 0], ["Cs", "2d", "1/3", "2/3", 0.2947], ["Ba", "1b", 0, 0, 0.5], ["Ca", "2d", "1/3", "2/3", 0.8429], ["I", "3e", 0.5, 0, 0], ["I", "6i", 0.1696, 0.8304, 0.6869]], "relaxed_in": "r²SCAN+rVV10", "before_relaxation": {"source": "a calculated one from the Alexandria database", "space_group": "P-3m1", "cell": {"a": 8.94, "c": 11.429}, "sites": [["Cs", "1a", 0, 0, 0], ["Cs", "2d", "1/3", "2/3", 0.2859], ["Ba", "1b", 0, 0, 0.5], ["Ca", "2d", "1/3", "2/3", 0.8412], ["I", "3e", 0.5, 0, 0], ["I", "6i", 0.1694, 0.8306, 0.6879]]}}, "notes_on_the_results": {"notes": ["Through its 6 I, Ba shares corners with 6 Ca. Through its 6 I, Ca shares corners with 3 Ba and 3 Ca (Ca–I–Ca 180°). That count leaves out Cs.", "No moments survive from a start with parallel spins.", "The band gap is indirect, from A to Γ. At their nearest, the two edges' k-points lie 0.28 Å⁻¹ apart. The least direct gap lies at Γ."], "on_the_method": {"known_error": "On compounds with a large volume per atom in our tests, it missed measured formation enthalpies by 0.06 eV per atom and volumes by 1.7% on average. Its competing phases and elements may have used any of our builds. Put on one zero, their energies agreed within 0.13 meV per atom in nine of ten, but about one magnetic run in fifty ended in another state."}}, "run_times": {"relaxation_and_ground_state": ["The learned potential PET-MAD, first guess at the structure, which DFT may not use (15 atoms): 11 s on 4 vCPUs (Intel Xeon).", "Our DFT code, r²SCAN+rVV10 single point, 2 runs (15 atoms, 18 k-points): 16 s and 65 s (spin-polarised) on 4 vCPUs (Intel Xeon).", "Our DFT code, r²SCAN+rVV10 relaxation, 2 runs (15 atoms): 11 s (72 k-points, 2 steps) and 20 s (18 k-points, 6 steps) on 16 vCPUs.", "Our DFT code, r²SCAN+rVV10 single point with band energies (15 atoms, 18 k-points, bands at 35 k-points): 23 s on 16 vCPUs (Intel Xeon).", "Our DFT code, r²SCAN+rVV10 single point with band energies (15 atoms, 18 k-points, bands at 8 k-points): 38 s on 4 vCPUs (Intel Xeon).", "Our DFT code, r²SCAN+rVV10+SOC single point with band energies, 2 runs (15 atoms, 18 k-points): 34 s (with a search for the band edges over many further k-points) and 35 s (bands at 7 k-points) on 16 vCPUs (Intel Xeon).", "Together these used 41 vCPU-minutes."]}}